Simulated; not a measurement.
{"formula": "In5Sn2Bi", "space_group": "Pbam", "property": "Bader charges", "method": {"name": "r²SCAN, with Bader's analysis of the density", "program": "our DFT code", "known_error": "In our tests on over 100 crystals, our DFT code's and VASP's mean charges of an element differed by 0.01 e in the median, and by about 0.3 e at most, in perchlorates, where our DFT code's match a calculation with all the electrons."}, "notes": ["Sites are numbered by element in the order of the structure's list, and are given only where an element's atoms differ by 0.05 e or more.", "A Bader charge is not an oxidation state: in a salt it's usually smaller, and in an alloy it also counts how the atoms share the space.", "Our own script averages the atoms' charges, and gives any maximum of the density on a bond between two like atoms of a non-metal or metalloid to those atoms.", "Electrons between the atoms, as in an electride, count as an atom's unless the density has a maximum there.", "The values leave out spin–orbit coupling.", "The remaining notes are on the crystal's structure and ground state.", "r²SCAN puts grey tin, the reference for Sn, about 0.1 eV per atom too far below white tin, the metal (against the real difference in Mehl et al., arXiv:2010.07168). So a metal's formation energy can be about 0.1 eV too high for each Sn atom, as our fit to measured intermetallics also finds, with a wide scatter. That changes its energy above the hull only where elemental Sn is a competing phase."], "caution": "The crystal's structure or ground state is in some doubt; see the notes after the results.", "structure": {"cell": {"a": 7.338, "b": 14.038, "c": 4.511}, "sites": [["In", "2a", 0, 0, 0], ["In", "4g", -0.2015, 0.2934, 0], ["In", "4h", 0.3883, 0.8594, 0.5], ["Sn", "4h", 0.4879, 0.6469, 0.5], ["Bi", "2c", 0, 0.5, 0]], "relaxed_in": "r²SCAN", "starting_structure": "a calculated one from the Alexandria database"}, "values": {"mean_charges_e": {"In": 0.19, "Sn": -0.25, "Bi": -0.44}, "charges_of_unlike_sites_e": {"In1": 0.23, "In2": 0.18, "In3": 0.17}, "mean_basin_volumes_Å3": {"In": 26.8, "Sn": 30.7, "Bi": 36.9}}, "ground_state": {"method": "r²SCAN", "program": "our DFT code", "energy_above_hull_meV_per_atom": 86, "magnetic_order": "none"}, "notes_on_the_results": {"notes": ["The remaining notes are on the crystal's structure and ground state.", "The crystal's relaxation moved far from the starting structure."]}, "run_times": {"this_property": ["Our DFT code, r²SCAN single point with Bader charges (16 atoms, 210 k-points): 28 s on 16 vCPUs (Intel Xeon)."]}}